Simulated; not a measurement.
{"formula": "Mn5Rh6As", "space_group": "Immm", "property": "magnetic ground state among collinear orders", "method": {"name": "r²SCAN", "program": "dft", "known_error": "On metals of V to Ni other than oxides and halides in our tests, it told rightly whether a magnet has a net moment or is an antiferromagnet in 82 of 96, made strong magnets' net moments 14% too large on average, and gave moments to 13 of 22 that have no magnetic order. Its competing phases and elements may have used any of our builds. Put on one zero, their energies agreed within 0.13 meV per atom in nine of ten, but about one magnetic run in fifty ended in another state."}, "notes": ["The moments are spins alone, and a site's is that within a sphere whose radius is about 0.4 of its atom's shortest bond.", "A label such as Mn1 counts that element's sites, in the structure's order.", "The polarisation is averaged over about 0.1 eV.", "Moments that are too large can reverse the polarisation's sign, as they do in iron.", "In our tests r²SCAN made most magnetic metals' net moments too large, a few by over half. A weak moment can be several times too large, and even a large one may not be real.", "r²SCAN's large moments on Mn made several metals' volumes over 5% too large in our tests."], "caution": "Some of these results are doubtful; see the notes after them.", "structure": {"cell": {"a": 4.29, "b": 6.059, "c": 12.872}, "sites": [["Mn", "2a", 0, 0, 0], ["Mn", "4i", 0, 0, 0.3265], ["Mn", "4j", 0.5, 0, 0.1657], ["Rh", "4h", 0, 0.2402, 0.5], ["Rh", "8l", 0, 0.2552, 0.1632], ["As", "2d", 0.5, 0, 0.5]], "relaxed_in": "r²SCAN", "starting_structure": "a calculated one from the Alexandria database"}, "values": {"magnetic_order": "ferromagnetic", "kind_of_order_is_decided_in_this_method": true, "net_moment_μB_per_formula_unit": 22.37, "magnetisation_T": 1.56, "site_moments_μB": {"Mn1": 3.84, "Mn2": 3.81, "Mn3": 3.9, "Rh1": 0.47, "Rh2": 0.53}, "spin_polarisation_at_fermi_level_percent": 55, "list_of_orders": [{"order": "parallel spins", "energy_meV_per_magnetic_atom": 0}, {"order": "spins opposed in none of the Mn2–Mn3 pairs at 2.98 Å, none of the Mn1–Mn3 pairs at 3.02 Å, half of the Mn2–Mn3 pairs at 3.03 Å and all of the Mn2–Mn2 pairs at 4.47 Å", "energy_meV_per_magnetic_atom": 27}, {"order": "spins opposed in none of the Mn2–Mn3 pairs at 2.98 Å, all of the Mn1–Mn3 pairs at 3.02 Å, half of the Mn2–Mn3 pairs at 3.03 Å and all of the Mn2–Mn2 pairs at 4.47 Å", "energy_meV_per_magnetic_atom": 35}, {"order": "spins opposed in all of the Mn2–Mn3 pairs at 2.98 Å, none of the Mn1–Mn3 pairs at 3.02 Å, half of the Mn2–Mn3 pairs at 3.03 Å and all of the Mn2–Mn2 pairs at 4.47 Å", "energy_meV_per_magnetic_atom": 40}]}, "ground_state": {"method": "r²SCAN", "program": "dft", "energy_above_hull_meV_per_atom": 0}, "notes_on_the_results": {"notes": ["By their coarse meshes of k-points, the list's energies can be several meV off.", "This is the lowest state found from 24 collinear starts. The list's distances and energies, per Mn, are from rougher runs with fewer k-points, on the structure relaxed from parallel spins. With the two compared states relaxed and with the full k-points, the best other state lies 17.2 meV per Mn higher. The list leaves out further states, from +36 up."]}}